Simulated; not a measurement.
{"formula": "SrHgSn", "space_group": "P6_3mc", "property": "electron–phonon coupling and superconductivity", "method": {"name": "An attempt at harmonic phonons and their coupling to the electrons by linear response in r²SCAN, without spin–orbit coupling, and then at the isotropic Eliashberg equations, with an assumed μ* of 0.13, the conventional value (arXiv:cond-mat/9604124), which we take at the phonons' root mean square energy", "program": "dft"}, "notes": ["The DFT code relaxed the crystal again in r²SCAN, where its volume is the same. Linear response gave its harmonic phonons and their coupling to the electrons, on a mesh that stands for a supercell 15 Å wide. The electrons' smearing of 0.4 eV, with which the phonons were calculated, can hide a weak charge-density wave. For the sums over the Fermi surface, the phonons and their coupling were interpolated onto a much denser mesh.", "Spin–orbit coupling is left out, which may matter with Hg."], "caution": "Some of these results are doubtful; see the notes after them.", "structure": {"cell": {"a": 4.932, "c": 8.345}, "sites": [["Sr", "2a", 0, 0, 0], ["Hg", "2b", "1/3", "2/3", 0.2046], ["Sn", "2b", "1/3", "2/3", 0.7825]], "relaxed_in": "r²SCAN", "starting_structure": "a calculated one from the Materials Project"}, "values": {"electron_phonon_coupling_lambda": null, "superconducting_temperature_K": null}, "ground_state": {"method": "r²SCAN", "program": "dft", "energy_above_hull_meV_per_atom": 0, "magnetic_order": "none"}, "notes_on_the_results": {"notes": ["No value is given. It is a semimetal or a poor metal, with a plasma energy of 1.4 eV in r²SCAN, whose few carriers depend too much on the functional and the mesh.", "The run's numbers follow all the same. They may be far off.", "Coupling: λ = 0.09, with 0.07 states per eV per atom at r²SCAN's Fermi level. The density of states is averaged over much less than 0.1 eV, and a mean over that range differs from it. The phonons that couple have a logarithmic mean of 7.0 meV and a root mean square of 10.0 meV, so λ⟨ω²⟩ = 9 meV². That product goes inversely as the mass of the atoms that move, so it weighs light atoms most, and compares the strength of scattering only between crystals of like masses. The highest phonon is 18.9 meV.", "Phonons under 7.9 meV give half of λ. By wavevector, the 7% of the zone that couples most strongly gives half. The three lowest of the 18 branches give 32%. By the atoms that move, Sr gives 0.02, Hg gives 0.04 and Sn gives 0.03.", "Transition: the isotropic Eliashberg equations give none down to 0.1 K with an assumed repulsion of μ* = 0.13, or even 0.10.", "The coupling makes the electrons 1 + λ = 1.09 times as heavy, and with that their heat capacity over the temperature is γ = 0.53 mJ/(mol K²) per formula unit. The bands alone give a plasma energy of E = 1.4 eV and a Fermi speed of v = 0.57 × 10⁶ m/s, in the mean over directions. With no isotropic transition, no gap, penetration depth or coherence length is given.", "With an eighth of the points on the mesh for the Fermi surface, λ comes out 7% lower. That is usually mostly the coarser mesh's own error, and no error bar. The density of states on the mesh for the Fermi surface is 18% below the converged one, so λ is probably about as much too low. The figure that is given for the states at the Fermi level is the converged one, and not the mesh's. The phonons' own mesh wasn't refined. At q = (0.5, 0, 0) and q = (0.5, 0, 0.5) in the reciprocal axes of the cell that is given, where a distortion would double the primitive cell, the phonons are merely interpolated, so an instability there could be missed.", "The remaining notes are on the crystal's structure and ground state.", "Learned potentials relaxed some other structures of this formula and put them higher, and DFT didn't calculate them, so one may still be lower."], "on_the_method": {"known_error": "In our tests on 39 superconductors it gave 0.3 to 5.5 times the measured transition temperature, and typically 1.3 times, on 20 its λ was typically 1.5 times the value inferred from experiment, and a few metals that hardly superconduct, or don't, got transitions of up to 12 K. Those runs had passed the checks that this one failed."}}, "run_times": {"this_property": ["r²SCAN single point, 2 runs (6 atoms): 7 s (75 k-points) and 21 s (600 k-points) on 4 vCPUs (Intel Xeon).", "r²SCAN relaxation (6 atoms, 320 k-points, 2 steps): 17 s on 4 vCPUs (Intel Xeon).", "r²SCAN DFPT electron–phonon coupling with its ground state, Boltzmann resistivity and Eliashberg equations (6 atoms, 144 k-points, 18-point q-mesh, 3,888-point fine k- and q-mesh): 30 min on 16 vCPUs (Intel Xeon).", "Together these used 7.9 vCPU-hours."]}}